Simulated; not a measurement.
{"formula": "LiInSe2", "space_group": "Pna2_1", "property": "point defect", "of": {"defect": "Li on In's site"}, "method": {"name": "HSE06 supercell at one k-point, with the atoms held where r²SCAN+rVV10 left them after a search in PBEsol, and corrected for its size", "program": "VASP 6.6.1, with our DFT code for the band gap and the permittivities, and pydefect 0.10.1 for the correction", "known_error": "This sort of defect wasn't checked systematically, but donors' levels deeper than 0.1 eV were 0.3 eV from measured ones on average, and anion vacancies' 0.5 eV; it binds localised holes less deeply than our study in r²SCAN, by up to 2 eV in the widest gaps."}, "notes": ["Charges from +2 to −2 were calculated, in a supercell of 48 atoms whose images lie 9.9 Å apart. There, at one mean-value k-point, away from Γ, VASP relaxed 18 defect structures with PBEsol, and then, with r²SCAN+rVV10, the best at each charge that the defect held. A relaxation stops, often at its first step in the second functional, once it is predicted to gain under 4 meV more in the first or 8 meV in the second, and that gain is counted. One that runs out of steps may have up to 50 meV left. The size correction (after Kumagai and Oba) uses a static permittivity of 7.5 to 8.4 by axis.", "This Li has no valence electron left to give once the defect's charge is −2, so at 0 the further holes are on the host's atoms. Only the nearest neighbours are listed, so longer bonds may be left out.", "The remaining notes are on the crystal's structure and ground state.", "The gap in r²SCAN+rVV10 is typically 20 to 30% too narrow, by our tests."], "caution": "Some of these results are doubtful; see the notes after them.", "values": {"host_band_gap_eV": 2.66, "stable_charges": [0, -2], "transition_levels": [{"charges": "0/-2", "above_valence_band_eV": 1.38, "below_conduction_band_eV": 1.27}]}, "structure": {"cell": {"a": 7.22, "b": 8.419, "c": 6.824}, "sites": [["Li", "4a", 0.0872, 0.1233, 0], ["In", "4a", 0.0802, 0.6257, 0.0019], ["Se", "4a", 0.0811, 0.6307, 0.3823], ["Se", "4a", 0.0824, 0.121, 0.3722]], "relaxed_in": "r²SCAN+rVV10", "starting_structure": "a calculated one from the Materials Project"}, "ground_state": {"method": "r²SCAN+rVV10", "program": "our DFT code", "energy_above_hull_meV_per_atom": 0, "magnetic_order": "none"}, "notes_on_the_results": {"notes": ["VASP then ran HSE06 on four of the defect's structures and on the perfect cell, with the atoms held. Those are the states that were stable in r²SCAN or might become so, and the hybrid hasn't tested any other charge. The valence-band top is the perfect cell's highest level, moved by r²SCAN's step from its k-point to the true top, and the gap of 2.7 eV is HSE06's by our DFT code.", "As the Fermi level rises through the gap, the defect's charge goes from 0 to −2. (0/−2) lies 1.38 eV above the valence-band top and 1.27 eV below the conduction-band bottom. It takes more than one electron at once (negative U), and there the charge −1 lies 0.24 eV higher. No positive state was found to be stable in the gap.", "Counting from the valence-band top, the study from r²SCAN+rVV10's energies, in the same gap, has (0/−1) unsettled at 0.96 eV; (−1/−2) at 1.43 eV. That study's energy at a charge of −1 isn't plain r²SCAN's, whose self-interaction tends to spread a carrier. The trapped hole's energy is taken from its orbital, as calculated in the same structure without that carrier.", "At a charge of −2, it has 4 Se at 2.50 to 2.52 Å, where In had 4 Se at 2.59 Å. At a charge of 0, it has 4 Se at 2.40 to 2.63 Å, where In had 4 Se at 2.59 Å, and lies 0.7 Å off the site, and 2 Se atoms have moved 0.9 to 1.0 Å off their sites, and two Se have formed a bond of 2.41 Å.", "With self-interaction taken out, the study in r²SCAN traps a hole 1.43 eV from the valence-band top, at a charge of −1. Methods can differ by half an eV or more on such a carrier, even on one structure.", "HSE06 often makes so wide a gap too narrow, by a few tenths of an eV or, in the widest, by over 2 eV, so levels may lie further from one edge or both than is given, and one just inside the true gap may be missed.", "Another form of this crystal is 1 meV per atom lower, so this one may be unstable to a distortion that this supercell can't hold."]}, "run_times": {"this_property": ["Our DFT code, r²SCAN single point, 2 runs (16 atoms): 13 s (24 k-points) and 29 s (96 k-points) on 4 vCPUs (Intel Xeon 6975P-C).", "Our DFT code, r²SCAN single point with band energies, 3 runs (16 atoms): from 15 s (24 k-points, bands at 4 k-points) to 53 s (54 k-points, bands at 4 k-points) on 4 vCPUs (Intel Xeon), summing to 2.0 min.", "Our DFT code, HSE06 single point (16 atoms, 36 k-points): 1.8 min on 16 vCPUs (AMD EPYC).", "Our DFT code, r²SCAN DFPT Γ-point phonons, permittivity and Born charges with their ground state (16 atoms, 36 k-points, further k-points of its own for the field's response): 73 s on 16 vCPUs (AMD EPYC).", "pydefect, finite-size charge corrections, 28 runs: 1 to 4 s each on 4 vCPUs, summing to 63 s.", "Its runs, timed or not, include those on the perfect crystal, and the semilocal search for the defect's structures."]}}